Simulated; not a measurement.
{"material": "amorphous SiO₂/largely crystalline HfO₂ with an oxide layer of 75% La and 25% B", "family": "dipole layers between amorphous silica and largely crystalline hafnia", "design": {"dopant": "B", "codopant": "La", "share": 75}, "added_cations_1e14_per_cm2": {"B": 1.81, "La": 5.44}, "method": "Learned potentials made this structure. NEP89 quenched the two films, and PET-MAD relaxed them, and then, with every mass set to 25 u, melted the middle of the stack at 5000 K, held it at 3200 K for 4.5 ps, cooled it to 1400 K in 9 ps and then to 100 K, and relaxed it. r²SCAN at 500 eV (PAW, Γ point, dipole correction) then relaxed it for up to 12 steps, towards 0.12 eV/Å. Atoms tagged 0 stayed where the potentials put them, and those tagged 2 moved as one body. The undoped stacks' and crystalline oxides' values were calculated beforehand in the DFT code, with the same PAW files. A threshold shift is the vacuum step of a blank, which is the same stack with a layer of HfO₂, less this stack's.", "check_against_measurements": "This method missed its check: for six elements, differences between mean shifts were 0.32 V off, where 0.25 was allowed and predicting no change gives 0.44. That supports a large change's direction, and not its size. The other quantities are unchecked.", "limits": "There is no silicon channel, gate metal or fixed charge, and the layer was put at the interface by hand. The potentials have no explicit long-range electrostatics. PET-MAD's energies favour large dipoles more than r²SCAN's do, so it probably exaggerates differences between layers. The slab's free faces can set its gap. The melt's height is fixed by an assumed volume for each oxide, which the added thickness mostly repeats.", "note": "This is one small glass. Its step scatters from glass to glass by 0.6 to 1.2 V, depending on the layer, so only the mean of many is a prediction. A state's shares are as the DFT code divides it among the atoms, and another division would give other shares.", "zero_of_the_shifts": "The blank only adds HfO₂ to HfO₂, which should shift nothing, yet its vacuum step lies 0.26 ± 0.05 V from that of the stack with no layer, for an unknown cause. So the zero of these shifts is unsure by about that much, and those from the blank were mostly more negative than the measured ones.", "threshold_shift_of_all_cells_V": {"mean": -0.609, "standard_error": 0.068, "cells": 127, "mean_from_the_stack_with_no_layer": -0.345}, "r2SCAN": {"vacuum_step_hafnia_less_silica_eV": -0.602, "slab_gap_eV": 3.975, "highest_filled_state_shares": {"O": 0.94, "Si": 0.0, "Hf": 0.02, "La": 0.03, "B": 0.0}, "lowest_empty_state_shares": {"O": 0.38, "Si": 0.0, "Hf": 0.62, "La": 0.0, "B": 0.0}, "threshold_shift_V": -0.194, "largest_force_left_eV_per_angstrom": 0.125, "dopants": {"B": {"effective_coordination_number": 2.94, "oxygen_bond_angstrom": 1.364, "share_of_its_oxygens_on_Si": 0.17, "share_of_its_oxygens_on_Hf": 0.67}, "La": {"effective_coordination_number": 5.51, "oxygen_bond_angstrom": 2.409, "share_of_its_oxygens_on_Si": 0.39, "share_of_its_oxygens_on_Hf": 0.64}}, "Si_O_Si_bridges": 42, "oxygens_on_one_Si": 12, "O_O_bonds": 0}, "structure_from_the_learned_potentials": {"cell_angstrom": [10.5, 10.5, 29.0], "elements": "O Si O O Si O O O Si O O O Si Si O O Si O O Si Si Si O O O O O O O Si Si O O Si O Si Si O Si O O O O O O O Si O O Si O Si O Si O Si O O O Si O O O Si O O Si Si O O O O O O Hf O O Hf O Hf O Hf O O Hf O O O O O O Hf O O Hf Hf O O Hf O Hf O O O O O O Hf Hf Hf O Hf O Hf Hf O Hf O O O O Hf O O O Hf Hf O O Hf O O O Hf O O Hf O O O Hf O O O La O La O La B O O O O La O La O O B O O La O", "tags": "11101001111001111000000001101101110011010000100011111010011010010000101122212222121121212211212111112211211111222112112211221221122212111222122111111111111111111111", "positions_angstrom": [[10.448, 7.768, 12.255], [9.816, 9.244, 12.159], [5.864, 5.992, 9.139], [5.727, 4.44, 7.217], [0.327, 6.228, 12.018], [9.86, 3.636, 5.817], [4.069, 10.345, 7.556], [7.431, 7.862, 10.24], [0.998, 10.288, 14.498], [6.809, 3.733, 9.528], [6.928, 4.724, 12.802], [3.89, 1.062, 5.213], [5.192, 7.603, 6.001], [5.964, 0.839, 10.832], [1.735, 4.042, 9.199], [3.128, 6.068, 9.315], [1.548, 5.64, 9.123], [2.062, 2.992, 5.566], [9.553, 6.292, 5.975], [6.739, 4.906, 8.375], [4.602, 10.347, 6.011], [10.162, 10.208, 6.443], [0.714, 2.523, 7.754], [4.682, 3.587, 5.129], [3.867, 2.398, 7.472], [8.551, 9.531, 13.104], [2.144, 6.675, 15.263], [0.279, 1.008, 5.646], [8.847, 2.185, 8.936], [8.518, 8.666, 9.344], [3.622, 2.554, 5.852], [0.62, 6.073, 10.395], [4.983, 1.707, 11.813], [5.97, 8.207, 10.922], [6.201, 0.14, 6.178], [4.479, 6.776, 8.845], [8.488, 4.225, 12.666], [0.641, 1.782, 10.155], [4.22, 1.172, 8.498], [3.076, 1.515, 9.589], [7.399, 4.626, 5.241], [4.439, 8.884, 5.303], [8.222, 4.952, 7.688], [5.248, 6.187, 5.207], [5.613, 1.118, 9.281], [1.017, 6.368, 7.683], [5.783, 4.693, 5.625], [9.318, 7.638, 8.311], [10.003, 6.493, 16.441], [2.028, 2.686, 10.115], [9.592, 5.437, 12.722], [2.414, 5.479, 14.217], [0.483, 10.165, 12.932], [8.778, 4.847, 6.142], [6.007, 9.815, 11.243], [7.301, 9.563, 6.681], [8.658, 9.953, 5.902], [2.591, 3.274, 11.474], [8.863, 10.368, 18.084], [10.303, 7.266, 7.067], [7.404, 1.573, 11.065], [10.142, 0.188, 7.997], [4.367, 7.405, 7.372], [8.0, 2.805, 10.146], [7.586, 9.566, 8.284], [0.325, 8.695, 6.413], [10.347, 1.604, 8.765], [0.586, 2.57, 6.138], [8.851, 3.699, 11.14], [6.732, 8.081, 6.278], [9.451, 9.43, 10.506], [4.746, 8.039, 9.846], [8.774, 9.473, 21.856], [5.275, 6.75, 22.056], [1.776, 8.224, 23.441], [7.067, 10.323, 20.06], [3.517, 1.828, 23.865], [0.022, 0.388, 22.335], [5.268, 4.22, 21.859], [0.022, 5.636, 22.342], [2.603, 0.013, 14.556], [5.277, 8.223, 23.446], [4.022, 5.47, 13.863], [1.707, 5.854, 12.776], [7.023, 0.386, 22.342], [3.568, 5.506, 20.223], [7.021, 1.826, 23.87], [5.295, 7.226, 16.916], [0.025, 9.519, 23.808], [1.773, 6.749, 22.054], [8.646, 5.112, 17.906], [7.036, 1.017, 18.213], [1.772, 1.5, 22.049], [5.241, 10.29, 18.063], [8.769, 2.972, 23.446], [1.779, 9.487, 19.656], [5.664, 7.469, 19.434], [3.348, 8.214, 19.876], [2.536, 2.174, 15.238], [4.049, 2.542, 13.766], [1.769, 2.972, 23.443], [7.028, 9.519, 23.819], [7.702, 6.267, 16.173], [10.47, 5.504, 20.269], [3.525, 7.08, 23.865], [4.096, 1.4, 16.338], [2.099, 2.644, 17.158], [5.055, 3.996, 19.772], [8.948, 4.157, 19.698], [3.846, 6.849, 18.397], [0.022, 1.825, 23.866], [3.523, 5.637, 22.34], [8.774, 6.75, 22.054], [3.537, 1.536, 18.266], [1.71, 4.586, 19.615], [8.772, 1.503, 22.053], [1.226, 7.51, 16.775], [1.987, 5.944, 18.105], [3.527, 9.522, 23.817], [0.026, 7.077, 23.87], [0.259, 3.241, 19.239], [9.042, 9.198, 19.641], [5.28, 9.47, 21.86], [5.273, 1.499, 22.056], [7.02, 5.079, 20.039], [8.776, 8.223, 23.443], [7.022, 5.635, 22.344], [2.913, 8.39, 17.342], [5.091, 5.077, 18.142], [3.522, 0.386, 22.339], [7.013, 4.268, 23.82], [1.779, 9.471, 21.856], [8.291, 2.465, 18.833], [5.269, 2.974, 23.445], [3.194, 3.103, 19.556], [0.04, 0.03, 20.255], [5.129, 9.339, 19.824], [8.764, 4.222, 21.862], [7.027, 7.076, 23.871], [1.77, 4.221, 21.859], [6.756, 6.359, 18.139], [0.015, 4.268, 23.816], [3.518, 4.271, 23.817], [3.586, 0.265, 20.183], [7.725, 1.026, 13.953], [5.422, 0.559, 13.855], [4.596, 9.641, 15.774], [5.686, 7.326, 12.208], [8.458, 8.804, 16.145], [4.756, 1.526, 13.219], [6.612, 8.712, 15.0], [0.436, 9.096, 15.522], [7.386, 0.743, 16.261], [1.9, 0.318, 18.208], [4.512, 4.25, 11.978], [0.556, 1.235, 15.199], [6.106, 6.552, 14.295], [8.091, 7.871, 18.433], [0.322, 8.381, 18.76], [8.881, 5.878, 16.783], [5.522, 2.285, 18.835], [8.689, 3.031, 13.715], [0.02, 1.618, 17.643], [1.974, 4.025, 14.724]]}, "structure_after_r2SCAN": {"cell_angstrom": [10.5, 10.5, 29.0], "elements": "O Si O O Si O O O Si O O O Si Si O O Si O O Si Si Si O O O O O O O Si Si O O Si O Si Si O Si O O O O O O O Si O O Si O Si O Si O Si O O O Si O O O Si O O Si Si O O O O O O Hf O O Hf O Hf O Hf O O Hf O O O O O O Hf O O Hf Hf O O Hf O Hf O O O O O O Hf Hf Hf O Hf O Hf Hf O Hf O O O O Hf O O O Hf Hf O O Hf O O O Hf O O Hf O O O Hf O O O La O La O La B O O O O La O La O O B O O La O", "tags": "11101001111001111000000001101101110011010000100011111010011010010000101122212222121121212211212111112211211111222112112211221221122212111222122111111111111111111111", "positions_angstrom": [[10.736, 7.939, 12.114], [10.033, 9.378, 12.038], [5.833, 5.948, 9.172], [5.727, 4.44, 7.217], [0.329, 6.358, 11.88], [9.86, 3.636, 5.817], [4.069, 10.345, 7.556], [7.467, 7.856, 10.206], [1.306, 10.441, 14.217], [6.827, 3.739, 9.534], [6.943, 4.65, 12.558], [3.89, 1.062, 5.213], [5.192, 7.603, 6.001], [6.029, 0.85, 10.754], [1.75, 4.037, 9.168], [3.142, 6.053, 9.321], [1.557, 5.631, 9.088], [2.062, 2.992, 5.566], [9.553, 6.292, 5.975], [6.739, 4.906, 8.375], [4.602, 10.347, 6.011], [10.162, 10.208, 6.443], [0.714, 2.523, 7.754], [4.682, 3.587, 5.129], [3.867, 2.398, 7.472], [8.846, 9.634, 13.09], [2.562, 6.882, 14.855], [0.279, 1.008, 5.646], [8.851, 2.209, 8.866], [8.54, 8.684, 9.326], [3.622, 2.554, 5.852], [0.587, 6.12, 10.281], [5.017, 1.772, 11.632], [5.999, 8.224, 10.856], [6.201, 0.14, 6.178], [4.479, 6.776, 8.845], [8.552, 4.399, 12.521], [0.63, 1.79, 10.156], [4.22, 1.172, 8.498], [3.06, 1.493, 9.57], [7.399, 4.626, 5.241], [4.439, 8.884, 5.303], [8.222, 4.952, 7.688], [5.248, 6.187, 5.207], [5.653, 1.133, 9.207], [1.017, 6.368, 7.683], [5.783, 4.693, 5.625], [9.318, 7.638, 8.311], [10.33, 6.524, 15.861], [2.031, 2.682, 10.112], [9.42, 5.783, 12.447], [2.56, 5.549, 13.945], [0.701, 10.376, 12.669], [8.778, 4.847, 6.142], [6.064, 9.83, 11.166], [7.301, 9.563, 6.681], [8.658, 9.953, 5.902], [2.638, 3.301, 11.424], [9.199, 10.238, 17.579], [10.303, 7.266, 7.067], [7.479, 1.576, 11.0], [10.142, 0.188, 7.997], [4.367, 7.405, 7.372], [8.058, 2.833, 10.106], [7.586, 9.566, 8.284], [0.325, 8.695, 6.413], [10.347, 1.604, 8.765], [0.586, 2.57, 6.138], [8.972, 3.696, 11.072], [6.732, 8.081, 6.278], [9.483, 9.494, 10.437], [4.776, 8.077, 9.773], [9.206, 9.37, 21.32], [5.707, 6.647, 21.52], [2.208, 8.121, 22.905], [7.474, 10.242, 19.578], [3.949, 1.725, 23.329], [0.453, 0.285, 21.799], [5.7, 4.118, 21.323], [0.454, 5.534, 21.806], [2.903, 0.182, 14.199], [5.709, 8.12, 22.91], [4.09, 5.437, 13.408], [1.599, 5.778, 12.652], [7.455, 0.283, 21.806], [3.955, 5.389, 19.663], [7.452, 1.723, 23.334], [5.543, 7.13, 16.467], [0.457, 9.416, 23.272], [2.205, 6.646, 21.518], [9.098, 5.049, 17.363], [7.43, 0.953, 17.776], [2.203, 1.397, 21.513], [5.655, 10.225, 17.581], [9.201, 2.87, 22.91], [2.244, 9.338, 19.09], [6.058, 7.354, 18.94], [3.796, 8.09, 19.505], [2.802, 2.349, 15.069], [4.241, 2.7, 13.598], [2.201, 2.869, 22.907], [7.46, 9.416, 23.283], [8.026, 6.203, 15.683], [10.948, 5.389, 19.696], [3.956, 6.977, 23.329], [4.372, 1.51, 16.032], [2.456, 2.861, 17.114], [5.512, 3.933, 19.28], [9.39, 4.122, 19.194], [4.181, 6.737, 17.978], [0.453, 1.722, 23.33], [3.954, 5.534, 21.804], [9.206, 6.647, 21.518], [3.94, 1.497, 17.977], [2.151, 4.299, 18.955], [9.204, 1.4, 21.517], [1.525, 7.499, 16.415], [2.348, 5.854, 17.568], [3.959, 9.419, 23.281], [0.458, 6.974, 23.334], [0.597, 3.015, 19.04], [9.439, 9.074, 19.137], [5.712, 9.368, 21.324], [5.705, 1.396, 21.52], [7.444, 5.031, 19.524], [9.208, 8.12, 22.907], [7.454, 5.532, 21.808], [3.17, 8.402, 17.127], [5.499, 4.96, 17.618], [3.954, 0.283, 21.803], [7.444, 4.165, 23.284], [2.211, 9.368, 21.32], [8.682, 2.419, 18.318], [5.701, 2.871, 22.909], [3.7, 2.955, 19.35], [0.468, -0.079, 19.686], [5.56, 9.216, 19.317], [9.195, 4.12, 21.326], [7.458, 6.973, 23.335], [2.201, 4.118, 21.324], [7.144, 6.262, 17.663], [0.446, 4.165, 23.28], [3.95, 4.168, 23.281], [4.009, 0.133, 19.671], [8.084, 1.33, 13.691], [5.774, 0.817, 13.646], [4.853, 9.73, 15.366], [5.679, 7.306, 12.09], [8.742, 8.774, 15.542], [4.964, 1.702, 13.058], [6.745, 8.654, 14.63], [0.777, 9.215, 15.197], [7.752, 0.747, 15.824], [2.331, 0.277, 17.719], [4.66, 4.305, 11.593], [0.877, 1.375, 14.959], [6.125, 6.47, 14.166], [8.466, 7.766, 17.962], [0.685, 8.256, 18.29], [9.246, 5.846, 16.251], [5.941, 2.209, 18.395], [8.954, 3.412, 13.708], [0.353, 1.448, 17.418], [2.17, 4.192, 14.693]]}, "run_times": ["melt and quench of 2 cells with the learned potential PET-MAD, 64 runs (164 atoms): 2,073 to 5,187 s each on 4 vCPUs (AMD EPYC, Intel Xeon).", "r²SCAN relaxation, 127 runs (164 atoms): 141 to 1,256 s each on 16 vCPUs (AMD EPYC, Intel Xeon).", "HSE06 single point, 4 runs (164 atoms): 614 to 1,033 s each on 16 vCPUs (Intel Xeon)."]}